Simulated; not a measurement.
{"formula": "KRuF6", "space_group": "R-3m", "property": "orbital make-up of the electronic states", "method": {"name": "r²SCAN, with Löwdin's projections of the states", "program": "our DFT code", "known_error": "In our tests on 61 crystals, our DFT code and VASP agreed within 0.05 eV on a centre and 1 point on a share nine times in ten, but another choice of orbitals often changes a share by 10 to 60% of itself, and typically moves a centre by 0.1 eV, or by 0.3 for an early metal's d and 0.7 for a metal's p."}, "notes": ["Our DFT code projects the states on free atoms' orbitals, made orthogonal by Löwdin's method, and our own script averages over energy, so counts and shares are approximate.", "A shell's centre is the mean energy of the middle 80% of its filled states, over all its element's atoms, and its marks are the means around their 10% and 90% points. Its count includes its share of the bonds, so a formally empty shell has one too.", "What a shell has below the lowest energy that is counted, as in the 2s bands of N, O and F, is left out, so its count can be short.", "Energies are from the valence-band top, and states are counted down to −12 eV, or −17 for K 3p. A shell may have gaps between its marks, so its centre is a mean and needn't be a level. Weight in a distant band can pull a mark far out, and the centre too.", "The shares of the highest filled and the lowest empty state are means over any states that are degenerate with them. Those within 0.3 eV can differ, since a flatter band nearby can outweigh that state.", "The rest of the states lies in shells that aren't named, such as most elements' outer s, or in no orbital, as between the atoms. Most metals' empty p shells aren't projected on, so their neighbours' counts and shares take in part of that weight.", "The remaining notes are on the crystal's structure and ground state.", "r²SCAN can choose the wrong magnetic order, or give one to a crystal that really has none."], "caution": "The crystal's structure or ground state is in some doubt; see the notes after the results.", "values": {"filled_shells": {"K 3p": {"electrons_per_atom": 6.0, "centre_eV": -10.04, "lower_mark_eV": -10.1, "upper_mark_eV": -10.0}, "Ru 4d": {"electrons_per_atom": 5.2, "centre_eV": -4.11, "lower_mark_eV": -5.9, "upper_mark_eV": 0.0}, "F 2p": {"electrons_per_atom": 5.5, "centre_eV": -2.81, "lower_mark_eV": -5.2, "upper_mark_eV": -1.3}}, "shares_within_0.3_eV_of_the_valence_band_top_percent": {"F 2p": 53, "Ru 4d": 44, "the rest": 2}, "shares_within_0.3_eV_of_the_conduction_band_bottom_percent": {"Ru 4d": 66, "F 2p": 31, "the rest": 2}, "shares_of_the_highest_filled_state_percent": {"F 2p": 54, "Ru 4d": 44, "the rest": 2}, "shares_of_the_lowest_empty_state_percent": {"Ru 4d": 67, "F 2p": 31, "the rest": 3}}, "structure": {"cell": {"a": 7.518, "c": 7.301}, "sites": [["K", "3a", 0, 0, 0], ["Ru", "3b", 0, 0, 0.5], ["F", "18h", 0.1156, 0.8844, 0.6515]], "relaxed_in": "r²SCAN", "starting_structure": "a calculated one from the Alexandria database"}, "ground_state": {"method": "r²SCAN", "program": "our DFT code", "energy_above_hull_meV_per_atom": 0, "magnetic_order": "antiferromagnetic"}, "notes_on_the_results": {"notes": ["The highest energy at which K 3p holds most of the states is −9.99 eV, and the next band begins 3.85 eV above that.", "The remaining notes are on the crystal's structure and ground state.", "The crystal's relaxation began in space group C2/m with 8 atoms in the primitive cell, and ended within 0.03 Å of the higher symmetry of space group R-3m.", "Without a U, the gap in r²SCAN of a compound with moments on an open d shell can be several times too narrow.", "The ground state leaves out spin–orbit coupling, which is strong on Ru, and can change or remove the moments, and with them the order and any gap."]}, "run_times": {"this_property": ["Our DFT code, r²SCAN single point with density of states (16 atoms, 5×5×5 k-mesh, 10×10×10 k-mesh for the density of states, spin-polarised): 40 s on 16 vCPUs (Intel Xeon)."]}}